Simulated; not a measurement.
{"molecule": "Mo(CO)2(PMe3)", "what": "How dicarbonyl(trimethylphosphine)molybdenum ionises, takes up an electron and breaks into ions, in the gas", "formula": "C5H9MoO2P", "ligands": {"CO": "carbonyl", "PMe3": "trimethylphosphine"}, "about": "Each species is calculated as one molecule in vacuum, in its lowest form found. Molecules are chosen to fill series, and some have never been made.", "series": ["The ions of M(CO)2(PMe3), in the gas", "The ions of Mo(CO)2L (L neutral), in the gas", "The ions of Mo(CO)ₙ(PMe3), in the gas", "Ions by the loss of CO from M(CO)2(PMe3), in the gas", "Ions by the loss of CO from Mo(CO)2L (L neutral), in the gas", "Ions by the loss of CO from Mo(CO)ₙ(PMe3), in the gas", "Ions by the loss of PMe3 from M(CO)2(PMe3), in the gas", "Ions by the loss of L from Mo(CO)2L (L neutral), in the gas", "Ions by the loss of PMe3 from Mo(CO)ₙ(PMe3), in the gas"], "method": {"program": "PySCF 2.15.1, with density fitting. Our own code converges most of its orbitals, by direct minimisation, moves the atoms, and does some of its sums in a faster order.", "structures": "Relaxed in ωB97X-D3(BJ) and def2-TZVP (def2-SVP on C and H past 12 atoms), with core potentials beyond Kr, and with diffuse s and p functions for an anion. Differences of its forces gave the harmonic vibrations. Hirshfeld's charges and spins rest on spherical, spin-restricted Hartree–Fock atoms in their ground configurations, with fractional fillings.", "search": "A neutral's shapes, conformers and spins were searched with the learned potential OrbMol-v2, and then with DFT. Each ion was relaxed in its likely spins, first in def2-SVP, from the neutral's structure, from forms that the potential proposed and, with up to 8 atoms, from stretched and bent ones. It's the lowest form that any start reached, even if its bonds changed. Other isomers weren't searched for, and may lie lower.", "energies": "Differences of single points on those structures, with all electrons and scalar relativity (X2C), in x2c-TZVPPall with diffuse s, p and d functions (on H, x2c-TZVPall with a diffuse s). Each electronic state is the lowest found in ωB97X-D3(BJ), and the other methods start from it. Open shells are unrestricted, and so is a singlet where that was found to lower it. The main method is ωB97M-V, whose VV10 term is added after convergence, and B2GP-PLYP is a double hybrid. Each species has the spin that is lowest in ωB97M-V, unless all three other functionals put another lower. PBE0, and r²SCAN more so, tend to spread a hole or an extra electron too widely, which makes such ions too stable. An anion counts only if it holds its electron, in ωB97M-V and at its own structure, since the energy of one that doesn't depends on the basis.", "shared_terms": "Every method's value includes the same spin–orbit shift, from two-component X2C with Boettger's screening, in a split-valence basis, with 30% exact and 70% non-collinear Slater exchange, whose spin part is scaled where a transition metal's spin would otherwise change. In tests that scaling itself lowered a state by up to 0.14 eV (2% of an ionisation energy), and which states had it isn't recorded. The shift can also miss much of a degenerate level's lowering, which matters most in small radicals of heavy metals. Adiabatic values and thresholds are for 0 K, with the same unscaled zero-point energies. Vertical ones have none. An affinity is positive where the anion lies below the neutral.", "neutrals_whose_search_was_refined_in_PBE0-D3(BJ)_in_dft": ["CO", "Mo(CO)2", "PMe3"]}, "checks_against_measurements": ["On 24 measured vertical ionisation energies of transition metals' compounds (d⁰ and d¹⁰ halides and oxides, metallocenes and two carbonyls), ωB97M-V is off by a mean of 0.22 eV (2.3%), which passes the limit of 5% that was set beforehand, as do its trends. It had no case like this one, so this counts as unchecked.", "On 23 measured adiabatic ionisation energies of transition metals' compounds (small oxides, carbonyls, Cp compounds and three monofluorides), ωB97M-V is off by a mean of 0.22 eV (2.9%), which passes the limit of 5% that was set beforehand, as do its trends. It had no case like this one, so this counts as unchecked.", "On 36 measured adiabatic electron affinities of transition metals' compounds (mostly oxides and carbonyls, with only two halides), ωB97M-V is off by a mean of 0.20 eV (9.8%), which passes the limit of 12% that was set beforehand, as do its trends. It had no case like this one, so this counts as unchecked.", "On 14 measured vertical detachment energies (two thirds of them of metal halides' closed-shell anions), ωB97M-V is off by a mean of 0.13 eV (2.7%), but that is too few to judge. It gave no value for 1 more. Its mean signed error is -2.0%, and its largest is 0.22 eV. Its differences between related molecules are 17% off, and 5 of the 5 that are clearly not zero have the right sign. The other methods' mean errors are PBE0-D3(BJ) 11.1% on 14, r²SCAN-D4 15.0% on 14, B2GP-PLYP-D3(BJ) 5.4% on 14, CCSD(T) 1.2% on 14.", "On 16 measured thresholds of dissociative ionisation (of halomethanes, three hydrides and three carbonyls), ωB97M-V is off by a mean of 0.25 eV (2.1%), which passes the limit of 3% that was set beforehand, as do its trends. It had no case like this one, so this counts as unchecked.", "Vertical affinities and the other thresholds have no check of their own."], "check_of_the_search": "120 of these molecules, of up to 25 atoms, were drawn at random and calculated again from other starts, with twice the search. Of 63 main-group ones, 59 kept their ionisation energies and adiabatic affinity within 0.05 eV (about 0.5% of an ionisation energy), and in 1 a value changed by over 0.2 eV or only one search found the ion. Of 57 with a transition metal, 54 kept their ionisation energies and adiabatic affinity within 0.05 eV (about 0.5% of an ionisation energy), and in none a value changed by over 0.2 eV or only one search found the ion.", "check_in_a_second_code": "Psi4 1.11 repeated ωB97M-V's single points for 56 small molecules drawn at random, from its own first guess and with no search for the electronic state. Of 99 adiabatic ionisation energies and affinities, 88 agree within 0.02 eV (about 0.2% of an ionisation energy, or 1% of an affinity), and 9 differ by over 0.1 eV. In 8 of those Psi4's total energies are the higher, as they would be if it stopped in a higher state. The median difference is 0.3 meV. ", "doubts": ["Some of these results are doubtful; see the notes after them."], "ionisation": {"vertical_ionisation_energy": {"eV": {"ωB97M-V": 6.74, "PBE0-D3(BJ)": 6.84, "r²SCAN-D4": 6.85, "B2GP-PLYP-D3(BJ)": 7.08}, "agreement": "They agree on its sign, and span 0.34 eV (5% of ωB97M-V's).", "of_which_eV": {"spin–orbit": 0.0}}, "adiabatic_ionisation_energy": {"eV": {"ωB97M-V": 6.34, "PBE0-D3(BJ)": 6.52, "r²SCAN-D4": 6.6, "B2GP-PLYP-D3(BJ)": 6.79}, "agreement": "They agree on its sign, and span 0.45 eV (7% of ωB97M-V's).", "of_which_eV": {"zero-point": -0.01, "spin–orbit": 0.0}}, "the_ion's_relaxation_from_the_neutral's_structure_in_ωB97M-V_eV": -0.39, "the_orbital_that_is_emptied_in_ωB97M-V": {"percent_on": {"Mo 4d": 74, "C 2p": 11, "O 2p": 11}, "rms_radius_Å": 1.7, "without_that_electron_it_is_a": "doublet"}}, "attachment": {"vertical_electron_affinity": {"eV": {"ωB97M-V": 0.64, "PBE0-D3(BJ)": 0.78, "r²SCAN-D4": 0.83, "B2GP-PLYP-D3(BJ)": 0.81}, "agreement": "They agree on its sign, and span 0.19 eV (30% of ωB97M-V's).", "of_which_eV": {"spin–orbit": 0.0}}, "adiabatic_electron_affinity": {"eV": {"ωB97M-V": 0.69, "PBE0-D3(BJ)": 0.84, "r²SCAN-D4": 0.91, "B2GP-PLYP-D3(BJ)": 0.9}, "agreement": "They agree on its sign, and span 0.22 eV (32% of ωB97M-V's).", "of_which_eV": {"zero-point": 0.02, "spin–orbit": 0.0}}, "anion's_vertical_detachment_energy": {"eV": {"ωB97M-V": 0.73, "PBE0-D3(BJ)": 0.87, "r²SCAN-D4": 0.92, "B2GP-PLYP-D3(BJ)": 0.9}, "agreement": "They agree on its sign, and span 0.19 eV (26% of ωB97M-V's).", "of_which_eV": {"spin–orbit": 0.0}}, "the_ion's_relaxation_from_the_neutral's_structure_in_ωB97M-V_eV": -0.03, "the_extra_electron's_orbital_in_the_relaxed_anion_in_ωB97M-V": {"percent_on": {"Mo 5s": 52, "Mo 4d": 7, "C 2s": 6, "C 2p": 5, "beyond the free atoms' filled and partly filled shells": 24}, "rms_radius_Å": 2.6, "without_that_electron_it_is_a": "singlet"}}, "breaking": {"a_threshold_is": "The least energy that an electron has to bring, for two parts at rest in their lowest forms. An ion can appear later than that, since no barrier or rate of breaking is calculated, and attachment happens only at the molecule's resonances, which aren't calculated either. A negative threshold means that the step gives out energy. To break a bond into neutrals or an ion pair, an electron usually has to excite the molecule first, which can take several eV more than the energy given. Only the breaks that are listed were calculated, and another, such as one within a ligand or the loss of H2 or HX, may need less.", "breaks": [{"parts": [{"species": "Mo(CO)(PMe3)", "name": "carbonyl(trimethylphosphine)molybdenum", "spins": {"Mo(CO)(PMe3)": "triplet", "Mo(CO)(PMe3)⁺": "sextet", "Mo(CO)(PMe3)⁻": "doublet"}, "in_ωB97M-V_eV": {"adiabatic ionisation energy": 5.29, "adiabatic electron affinity": 0.53}}, {"species": "CO", "name": "carbon monoxide", "spins": {"CO": "singlet", "CO⁺": "doublet"}, "in_ωB97M-V_eV": {"adiabatic ionisation energy": 14.21}, "notes": ["No form of CO⁻ was found that holds its electron and lies less than 1 eV above CO, in ωB97X-D3(BJ) and without zero-point energy."]}], "thresholds": [{"bond dissociation energy at 0 K": "Mo(CO)2(PMe3) → Mo(CO)(PMe3) + CO", "eV": {"ωB97M-V": 2.37, "PBE0-D3(BJ)": 2.72, "r²SCAN-D4": 2.83, "B2GP-PLYP-D3(BJ)": 2.93}, "agreement": "They agree on its sign, and span 0.56 eV (24% of ωB97M-V's).", "of_which_eV": {"zero-point": -0.11, "spin–orbit": 0.0}}, {"dissociative ionisation": "e⁻ + Mo(CO)2(PMe3) → Mo(CO)(PMe3)⁺ + CO + 2 e⁻", "eV": {"ωB97M-V": 7.66, "PBE0-D3(BJ)": 8.24, "r²SCAN-D4": 8.54, "B2GP-PLYP-D3(BJ)": 8.6}, "agreement": "They agree on its sign, and span 0.94 eV (12% of ωB97M-V's).", "of_which_eV": {"zero-point": -0.13, "spin–orbit": 0.0}, "dissociation_energy_of_Mo(CO)2(PMe3)⁺_into_these_in_ωB97M-V_eV": 1.31}, {"dissociative ionisation": "e⁻ + Mo(CO)2(PMe3) → Mo(CO)(PMe3) + CO⁺ + 2 e⁻", "eV": {"ωB97M-V": 16.59, "PBE0-D3(BJ)": 16.69, "r²SCAN-D4": 16.67, "B2GP-PLYP-D3(BJ)": 16.96}, "agreement": "They agree on its sign, and span 0.37 eV (2% of ωB97M-V's).", "of_which_eV": {"zero-point": -0.1, "spin–orbit": 0.0}, "dissociation_energy_of_Mo(CO)2(PMe3)⁺_into_these_in_ωB97M-V_eV": 10.24}, {"dissociative attachment": "e⁻ + Mo(CO)2(PMe3) → Mo(CO)(PMe3)⁻ + CO", "eV": {"ωB97M-V": 1.84, "PBE0-D3(BJ)": 2.16, "r²SCAN-D4": 2.21, "B2GP-PLYP-D3(BJ)": 2.32}, "agreement": "They agree on its sign, and span 0.48 eV (26% of ωB97M-V's).", "of_which_eV": {"zero-point": -0.13, "spin–orbit": -0.02}, "dissociation_energy_of_Mo(CO)2(PMe3)⁻_into_these_in_ωB97M-V_eV": 2.52}, {"ion pair": "e⁻ + Mo(CO)2(PMe3) → Mo(CO)(PMe3)⁻ + CO⁺ + e⁻", "eV": {"ωB97M-V": 16.05, "PBE0-D3(BJ)": 16.14, "r²SCAN-D4": 16.05, "B2GP-PLYP-D3(BJ)": 16.35}, "agreement": "They agree on its sign, and span 0.30 eV (2% of ωB97M-V's).", "of_which_eV": {"zero-point": -0.12, "spin–orbit": -0.02}}]}, {"parts": [{"species": "Mo(CO)2", "name": "dicarbonylmolybdenum", "spins": {"Mo(CO)2": "triplet", "Mo(CO)2⁺": "sextet", "Mo(CO)2⁻": "doublet"}, "in_ωB97M-V_eV": {"adiabatic ionisation energy": 6.62, "adiabatic electron affinity": 1.09}}, {"species": "PMe3", "name": "trimethylphosphine", "spins": {"PMe3": "singlet", "PMe3⁺": "doublet"}, "in_ωB97M-V_eV": {"adiabatic ionisation energy": 7.79}, "notes": ["No form of PMe3⁻ was found that holds its electron and lies less than 1 eV above PMe3, in ωB97X-D3(BJ) and without zero-point energy."]}], "thresholds": [{"bond dissociation energy at 0 K": "Mo(CO)2(PMe3) → Mo(CO)2 + PMe3", "eV": {"ωB97M-V": 2.29, "PBE0-D3(BJ)": 2.51, "r²SCAN-D4": 2.5, "B2GP-PLYP-D3(BJ)": 2.82}, "agreement": "They agree on its sign, and span 0.53 eV (23% of ωB97M-V's).", "of_which_eV": {"zero-point": -0.08, "spin–orbit": 0.0}}, {"dissociative ionisation": "e⁻ + Mo(CO)2(PMe3) → Mo(CO)2⁺ + PMe3 + 2 e⁻", "eV": {"ωB97M-V": 8.91, "PBE0-D3(BJ)": 9.59, "r²SCAN-D4": 9.82, "B2GP-PLYP-D3(BJ)": 9.95}, "agreement": "They agree on its sign, and span 1.04 eV (12% of ωB97M-V's).", "of_which_eV": {"zero-point": -0.12, "spin–orbit": 0.0}, "dissociation_energy_of_Mo(CO)2(PMe3)⁺_into_these_in_ωB97M-V_eV": 2.57}, {"dissociative ionisation": "e⁻ + Mo(CO)2(PMe3) → Mo(CO)2 + PMe3⁺ + 2 e⁻", "eV": {"ωB97M-V": 10.08, "PBE0-D3(BJ)": 10.09, "r²SCAN-D4": 10.01, "B2GP-PLYP-D3(BJ)": 10.5}, "agreement": "They agree on its sign, and span 0.49 eV (5% of ωB97M-V's).", "of_which_eV": {"zero-point": -0.1, "spin–orbit": 0.0}, "dissociation_energy_of_Mo(CO)2(PMe3)⁺_into_these_in_ωB97M-V_eV": 3.73}, {"dissociative attachment": "e⁻ + Mo(CO)2(PMe3) → Mo(CO)2⁻ + PMe3", "eV": {"ωB97M-V": 1.2, "PBE0-D3(BJ)": 1.24, "r²SCAN-D4": 1.11, "B2GP-PLYP-D3(BJ)": 1.47}, "agreement": "They agree on its sign, and span 0.36 eV (30% of ωB97M-V's).", "of_which_eV": {"zero-point": -0.09, "spin–orbit": -0.01}, "dissociation_energy_of_Mo(CO)2(PMe3)⁻_into_these_in_ωB97M-V_eV": 1.88}, {"ion pair": "e⁻ + Mo(CO)2(PMe3) → Mo(CO)2⁻ + PMe3⁺ + e⁻", "eV": {"ωB97M-V": 8.99, "PBE0-D3(BJ)": 8.82, "r²SCAN-D4": 8.63, "B2GP-PLYP-D3(BJ)": 9.15}, "agreement": "They agree on its sign, and span 0.52 eV (6% of ωB97M-V's).", "of_which_eV": {"zero-point": -0.11, "spin–orbit": -0.01}}]}], "notes": ["In ωB97M-V the lowest dissociative ionisation here is e⁻ + Mo(CO)2(PMe3) → Mo(CO)(PMe3)⁺ + CO + 2 e⁻, at 7.66 eV. It's the lowest in the other methods too.", "In ωB97M-V the lowest dissociative attachment here is e⁻ + Mo(CO)2(PMe3) → Mo(CO)2⁻ + PMe3, at 1.20 eV. It's the lowest in the other methods too."]}, "structures": [{"species": "Mo(CO)2(PMe3)", "spin": "singlet", "spins_relaxed": ["singlet", "triplet", "quintet"], "starts_relaxed": {"by the learned potential": 58, "by DFT": 8}, "in_ωB97X-D3(BJ)": {"parts": [{"part": "Mo", "count": 1, "Hirshfeld_charge_e": 0.35}, {"part": "CO", "count": 2, "distances_Å": {"Mo–C": 1.882}, "Hirshfeld_charge_e": -0.26}, {"part": "PMe3", "count": 1, "distances_Å": {"Mo–P": 2.306}, "Hirshfeld_charge_e": 0.17}], "angles_degrees": {"C–Mo–C": [87], "C–Mo–P": [86]}, "zero_point_energy_eV": 3.608, "atoms_Å": "Mo 0.000 0.000 0.000; C 1.640 0.924 -0.026; O 2.628 1.549 -0.074; C 0.187 -0.195 -1.863; O 0.296 -0.253 -3.026; C -1.068 3.239 0.907; P -0.960 2.042 -0.475; C -0.140 3.041 -1.756; C -2.689 2.023 -1.078; H -1.532 4.188 0.594; H -1.660 2.808 1.729; H -0.053 3.441 1.280; H -0.662 3.998 -1.914; H 0.898 3.234 -1.450; H -0.120 2.473 -2.696; H -2.735 1.426 -2.002; H -3.341 1.550 -0.328; H -3.063 3.037 -1.287"}}, {"species": "Mo(CO)2(PMe3)⁺", "spin": "doublet", "⟨S²⟩_in_ωB97M-V": 0.75, "spins_relaxed": ["doublet", "quartet"], "electronic_energies_of_other_low_spins_over_this_one_eV": {"quartet": {"ωB97M-V": 0.3, "PBE0-D3(BJ)": 0.44, "r²SCAN-D4": 0.58, "B2GP-PLYP-D3(BJ)": 0.59}}, "starts_relaxed": {"by the learned potential": 48, "by DFT": 5}, "in_ωB97X-D3(BJ)": {"parts": [{"part": "Mo", "count": 1, "Hirshfeld_charge_e": 0.59, "Hirshfeld_spin": 0.8}, {"part": "CO", "count": 2, "distances_Å": {"Mo–C": 1.936}, "Hirshfeld_charge_e": -0.04, "Hirshfeld_spin": 0.07}, {"part": "PMe3", "count": 1, "distances_Å": {"Mo–P": 2.389}, "Hirshfeld_charge_e": 0.49, "Hirshfeld_spin": 0.07}], "angles_degrees": {"C–Mo–C": [80], "C–Mo–P": [88, 89]}, "zero_point_energy_eV": 3.597, "atoms_Å": "Mo 0.000 0.000 0.000; C 1.869 0.131 0.486; O 2.992 0.214 0.698; C 0.567 1.393 -1.217; O 0.966 2.176 -1.952; C 0.806 -3.260 -0.950; P 0.606 -1.605 -1.662; C -0.684 -1.765 -2.925; C 2.132 -1.295 -2.578; H 1.625 -3.255 -0.215; H -0.122 -3.576 -0.450; H 1.045 -3.986 -1.742; H -1.641 -2.050 -2.461; H -0.813 -0.808 -3.451; H -0.403 -2.537 -3.657; H 2.304 -2.095 -3.313; H 2.063 -0.332 -3.103; H 2.983 -1.256 -1.883"}}, {"species": "Mo(CO)2(PMe3)⁻", "spin": "doublet", "⟨S²⟩_in_ωB97M-V": 0.76, "spins_relaxed": ["doublet", "quartet"], "starts_relaxed": {"by the learned potential": 44, "by DFT": 5}, "in_ωB97X-D3(BJ)": {"parts": [{"part": "Mo", "count": 1, "Hirshfeld_charge_e": -0.21, "Hirshfeld_spin": 0.92}, {"part": "CO", "count": 2, "distances_Å": {"Mo–C": 1.88}, "Hirshfeld_charge_e": -0.38, "Hirshfeld_spin": 0.01}, {"part": "PMe3", "count": 1, "distances_Å": {"Mo–P": 2.289}, "Hirshfeld_charge_e": -0.03, "Hirshfeld_spin": 0.07}], "angles_degrees": {"C–Mo–C": [86], "C–Mo–P": [84]}, "zero_point_energy_eV": 3.587, "atoms_Å": "Mo 0.000 0.000 0.000; C 1.658 0.655 0.596; O 2.692 1.112 0.949; C 0.845 -0.212 -1.666; O 1.371 -0.298 -2.723; C -0.784 3.401 0.574; P -0.340 2.152 -0.702; C 1.040 3.020 -1.534; C -1.686 2.443 -1.922; H -0.948 4.404 0.146; H -1.695 3.071 1.096; H 0.033 3.447 1.310; H 0.766 4.046 -1.829; H 1.901 3.046 -0.850; H 1.332 2.443 -2.423; H -1.464 1.859 -2.828; H -2.635 2.075 -1.502; H -1.793 3.508 -2.190"}}], "notes_on_the_results": {"doubts": ["ωB97M-V lies 0.68 eV outside the other functionals' range for e⁻ + Mo(CO)2(PMe3) → Mo(CO)2⁺ + PMe3 + 2 e⁻ (and over 0.3 eV for 3 more thresholds), so the main value is unsure. In smaller compounds of transition metals where it did so, CCSD(T) usually lay towards the others.", "In the reference determinant of B2GP-PLYP-D3(BJ), Mo(CO)(PMe3) is a mixture of spins (⟨S²⟩ is 2.21, against 2.00 for a pure triplet), which makes B2GP-PLYP-D3(BJ) less sure.", "The quartet of Mo(CO)(PMe3)⁻ lies too close to its doublet to be sure of its spin.", "In ωB97M-V, Mo(CO)(PMe3)⁻ is a mixture of spins (⟨S²⟩ is 1.52, against 0.75 for a pure doublet), and no energy is corrected for that.", "The singlet of Mo(CO)2 lies too close to its triplet to be sure of its spin."]}, "run_times": ["search over shapes, conformers and spins, with the learned potential OrbMol-v2, 2 runs (16 to 18 atoms): 78 to 91 s each on 4 vCPUs (AMD EPYC).", "ωB97X-D3(BJ) relaxations of a neutral species, with its vibrations, and its single points in four functionals and with spin–orbit coupling, and its ions at that structure, its Hartree–Fock orbitals and its dipole in small fields, in PySCF, 2 runs (16 to 18 atoms): 3,118 to 3,523 s each on 8 vCPUs (AMD EPYC).", "search over the ions' shapes, conformers and spins, with the learned potential OrbMol-v2, 4 runs (5 to 18 atoms): 29 to 126 s each on 4 vCPUs (AMD EPYC).", "ωB97X-D3(BJ) relaxations of a cation, with its vibrations, and its single points in four functionals and with spin–orbit coupling, in PySCF, 2 runs (16 to 18 atoms): 1,702 to 2,879 s each on 8 vCPUs (AMD EPYC).", "ωB97X-D3(BJ) relaxations of an anion, with its vibrations, and its single points in four functionals and with spin–orbit coupling, in PySCF, 2 runs (16 to 18 atoms): 2,769 to 3,481 s each on 8 vCPUs (AMD EPYC).", "ωB97X-D3(BJ) relaxations of a neutral species, with its vibrations, and its single points in four functionals and with spin–orbit coupling, and its ions at that structure, its Hartree–Fock orbitals and its dipole in small fields, in PySCF, 3 runs (2 to 13 atoms): 21 to 993 s each on 4 vCPUs (AMD EPYC).", "ωB97X-D3(BJ) relaxations of a cation, with its vibrations, and its single points in four functionals and with spin–orbit coupling, in PySCF, 3 runs (2 to 13 atoms): 26 to 867 s each on 4 vCPUs (AMD EPYC, Intel Xeon).", "ωB97X-D3(BJ) relaxations of an anion, in PySCF, 2 runs (2 to 13 atoms): 14 to 48 s each on 4 vCPUs (AMD EPYC).", "ωB97X-D3(BJ) relaxations of an anion, with its vibrations, and its single points in four functionals and with spin–orbit coupling, in PySCF (5 atoms): 1,333 s on 4 vCPUs (AMD EPYC)."]}